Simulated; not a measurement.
{"formula": "Hf2FeIn", "space_group": "P4/mmm", "property": "magnetic moments under pressure", "method": {"name": "r²SCAN, from cells of slightly less and more volume with the shape and atoms relaxed, at 0 K", "program": "dft", "known_error": "In our tests of r²SCAN on three strongly magnetic metals, the net moment's fall with pressure was within 12% of the measured one in two of them, but three times too small in YFe₂, and in 29 crystals whose d ln m/d ln V was 1 or more, another meta-GGA found no magnetic order in half, and typically differed by a factor of two in the rest."}, "notes": ["The values leave out spin–orbit coupling.", "The remaining notes are on the crystal's structure and ground state.", "r²SCAN puts the magnetic metals Cr, Fe and Co too low in energy beside many of their compounds, so one that has been made can seem unstable, most of all where that element is among its competing phases.", "r²SCAN can give a metal moments that are too large, or that the real one lacks, and can choose the wrong order."], "caution": "The crystal's structure or ground state is in some doubt; see the notes after the results.", "values": {"log_moment_slope_with_log_volume": 1.43, "hydrostatic_bulk_modulus_GPa": 120}, "structure": {"cell": {"a": 3.256, "c": 7.109}, "sites": [["Hf", "2g", 0, 0, 0.212], ["Fe", "1c", 0.5, 0.5, 0], ["In", "1d", 0.5, 0.5, 0.5]], "relaxed_in": "r²SCAN", "starting_structure": "a calculated one from the Alexandria database"}, "ground_state": {"method": "r²SCAN", "program": "dft", "energy_above_hull_meV_per_atom": 51, "magnetic_order": "ferromagnetic"}, "notes_on_the_results": {"notes": ["With 2% less and more volume (steps of 0.02 in ln V), and the shape and atoms relaxed, in the same magnetic order, the pressure changes by +2.50 and −2.29 GPa, which is a bulk modulus of 120 GPa. Each 1% of volume changes a by 0.33% and c by 0.34%.", "The integral of the spin density's size, which is 0.73 μB per atom, changes by −2.83% when squeezed and by +2.90% when stretched, so d ln m/d ln V is 1.43. The net moment changes by −0.012 and +0.012 μB per formula unit.", "The remaining notes are on the crystal's structure and ground state.", "The crystal's relaxation moved far from the starting structure."]}, "run_times": {"this_property": ["r²SCAN relaxation in a fixed cell, 5 runs (4 atoms, 2,700 k-points, spin-polarised): from 16 s (1 step) to 26 s (3 steps) on 16 vCPUs (AMD EPYC), summing to 1.7 min."]}}